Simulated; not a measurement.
{"formula": "NaSrTaS4", "space_group": "P2_1/m", "property": "Bader charges", "method": {"name": "r²SCAN+rVV10, with Bader's analysis of the density", "program": "our DFT code", "known_error": "In our tests on over 100 crystals, our DFT code's and VASP's mean charges of an element differed by 0.01 e in the median, and by about 0.3 e at most, in perchlorates, where our DFT code's match a calculation with all the electrons."}, "notes": ["Sites are numbered by element in the order of the structure's list, and are given only where an element's atoms differ by 0.05 e or more.", "A Bader charge is not an oxidation state: in a salt it's usually smaller, and in an alloy it also counts how the atoms share the space.", "Our own script averages the atoms' charges, and gives any maximum of the density on a bond between two like atoms of a non-metal or metalloid to those atoms.", "The values leave out spin–orbit coupling.", "The remaining notes are on the crystal's structure and ground state.", "The gap in r²SCAN+rVV10 is typically 20 to 30% too narrow, by our tests."], "values": {"mean_charges_e": {"Na": 0.88, "Sr": 1.58, "Ta": 2.06, "S": -1.13}, "charges_of_unlike_sites_e": {"S1": -1.16, "S2": -1.1, "S3": -1.12}, "mean_basin_volumes_Å3": {"Na": 9.8, "Sr": 19.2, "Ta": 14.1, "S": 33.5}}, "structure": {"cell": {"a": 6.746, "b": 6.8, "c": 8.117, "beta": 108.02}, "sites": [["Na", "2e", 0.2165, 0.25, 0.049], ["Sr", "2e", 0.256, 0.25, 0.5612], ["Ta", "2e", 0.7624, 0.25, 0.1876], ["S", "2e", 0.5677, 0.25, 0.3721], ["S", "2e", 0.5778, 0.25, 0.905], ["S", "4f", 0.0098, 0.0056, 0.7462]], "relaxed_in": "r²SCAN+rVV10", "starting_structure": "a calculated one from the Alexandria database"}, "ground_state": {"method": "r²SCAN+rVV10", "program": "our DFT code", "energy_above_hull_meV_per_atom": 24, "magnetic_order": "none"}, "run_times": {"this_property": ["Our DFT code, r²SCAN+rVV10 single point with Bader charges (14 atoms, 120 k-points): 20 s on 16 vCPUs (Intel Xeon)."]}}